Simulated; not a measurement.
{"series": "A radical breaks one of a surface atom's bonds (the etchant: X; the surface: Si(100)-(2×1), with one H on each dimer atom; the site: 1; the bond: to *SiH (a dimer bond); the atom's end groups: X; the atom's bonds to the solid: 3; the atom that the radical attacks: the reacting one)", "what_changes": "the halogen X", "about": "These values are gathered from the members' own records, and the series may have further members that aren't given here. A pair of members is compared in the methods that have both. The methods disagree on it if two put it in opposite orders, each by more than any stated margin, and it's otherwise too close to tell if one is within that margin. Signs are counted likewise. A percentage is null where the mean size is within the margin. Agreement between methods doesn't show that they're right.", "quantities": [{"quantity": "the reaction energy, in eV", "methods_and_checks": ["Plane-wave PAW DFT on slabs in the DFT code, with no zero-point terms. A learned potential proposed the structures, r²SCAN+rVV10 converged them, and any other method is a single point on those. For five abstractions of H from silanes and germane by H or Br atoms in the gas, whose measured activation energies are 0.03 to 0.22 eV, r²SCAN+rVV10 and HSE06-D3(BJ) gave no barrier, and CCSD(T) on r²SCAN+rVV10's paths was 67% too low, so all missed our mark. The highest step of one atom's removal didn't predict the measured activation energies of eight whole etches of Si and SiO₂, and missed our mark. Three of those, all by halogens or their atoms, had a stage for which no path to a stable product was found, and the other five were off by 0.8 eV on average (about 80%). RPBE has no dispersion term, so can put a state that dispersion binds, as it does a large adsorbed molecule, far too high. The methods' agreement is therefore also counted without it."], "members": [{"member": "F", "note": "Its own record lists a doubt.", "r²SCAN+rVV10": -4.06, "HSE06-D3(BJ)": -3.83, "rev-vdW-DF2": -4.12, "RPBE": -3.58, "ωB97M-V": -3.93}, {"member": "Cl", "note": "Its own record lists a doubt. One of its states has partly filled levels, and so no true spin state. It's to the lowest product found. The first search's product gives -1.63 eV in r²SCAN+rVV10.", "r²SCAN+rVV10": -1.9, "HSE06-D3(BJ)": -1.88, "rev-vdW-DF2": -1.85, "RPBE": -1.23}, {"member": "Br", "note": "Its value was withheld."}, {"member": "I", "note": "Its value was withheld. A search for the etchant's first reaction there has a record of its own."}], "agreement": {"margin": 0.03, "all methods but RPBE": {"on_each_member's_sign": {"agree": 2, "disagree": 0}, "on_each_pair's_order": {"agree": 1, "disagree": 0}}, "all methods": {"on_each_member's_sign": {"agree": 2, "disagree": 0}, "on_each_pair's_order": {"agree": 1, "disagree": 0}}, "HSE06-D3(BJ) against r²SCAN+rVV10": {"on_each_member's_sign": {"agree": 2, "disagree": 0}, "on_each_pair's_order": {"agree": 1, "disagree": 0}, "mean_difference": 0.125, "mean_absolute_difference_as_percent_of_the_mean_size": 4.2, "mean_absolute_difference_in_changes_between_members_as_percent_of_their_mean_size": 9.7}, "rev-vdW-DF2 against r²SCAN+rVV10": {"on_each_member's_sign": {"agree": 2, "disagree": 0}, "on_each_pair's_order": {"agree": 1, "disagree": 0}, "mean_difference": -0.005, "mean_absolute_difference_as_percent_of_the_mean_size": 1.8, "mean_absolute_difference_in_changes_between_members_as_percent_of_their_mean_size": 5.1}, "RPBE against r²SCAN+rVV10": {"on_each_member's_sign": {"agree": 2, "disagree": 0}, "on_each_pair's_order": {"agree": 1, "disagree": 0}, "mean_difference": 0.575, "mean_absolute_difference_as_percent_of_the_mean_size": 19.3, "mean_absolute_difference_in_changes_between_members_as_percent_of_their_mean_size": 8.8}}}]}